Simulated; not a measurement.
{"formula": "NiRh2Sn4", "space_group": "C2/m", "property": "electric field gradients and quadrupole couplings", "method": {"name": "r²SCAN", "program": "our DFT code", "known_error": "In our tests on 74 crystals, 83 quadrupole couplings of various elements lay typically 10% from the measured ones, and within 25% four times in five, though small ones can be far off."}, "notes": ["The gradients are for atoms at rest. Vzz is the tensor's principal value of largest size. A coupling is the size of eQVzz/h, for the isotope's tabulated quadrupole moment Q (Stone, IAEA, INDC(NDS)-0833, 2021). A site's number counts its element's sites in the structure's order.", "Spin–orbit coupling is left out, which can move the gradients at and beside Sn. In our tests it moved some heavy elements' by next to nothing, and Bi's in Bi₂Se₃ by over half.", "The gradient at Ni is less sure than the known error says. In our repeats of gradients over 0.3 × 10²¹ V/m² that passed our other checks, our DFT code's and VASP's sizes differed by over a quarter at 17 of 48 sites of Ni and 12 of 44 of Ir, against 4% of all others."], "caution": "Some of these results are doubtful; see the notes after them.", "structure": {"cell": {"a": 13.196, "b": 3.591, "c": 6.486, "beta": 117.8}, "sites": [["Ni", "2a", 0, 0, 0], ["Rh", "4i", 0.2469, 0, 0.2927], ["Sn", "4i", 0.0982, 0, 0.4561], ["Sn", "4i", 0.3642, 0, 0.0422]], "relaxed_in": "r²SCAN", "starting_structure": "a calculated one from the Alexandria database"}, "values": {"sites": {"Ni": {"Vzz_1e21_V_per_m2": -3.15, "asymmetry": 0.83, "Vzz_axis": "towards a neighbouring Rh", "isotope": "61Ni", "quadrupole_coupling_size_MHz": 12.3, "highest_NQR_line_MHz": 6.84}, "Rh": {"Vzz_1e21_V_per_m2": 4.88, "asymmetry": 0.38}, "Sn1": {"Vzz_1e21_V_per_m2": 11.8, "asymmetry": 0.93}, "Sn2": {"Vzz_1e21_V_per_m2": 9.26, "asymmetry": 0.74}}}, "ground_state": {"method": "r²SCAN", "program": "our DFT code", "energy_above_hull_meV_per_atom": 93, "magnetic_order": "none"}, "notes_on_the_results": {"notes": ["By Löwdin's projections, Ni's d orbitals hold 8.94 electrons, and dxy + dx²−y² − (dxz + dyz)/2 − dz² is +0.01, with z along the axis of Vzz. These counts move charge from anions to cations, so they compare only between sites with like neighbours, and to about 0.03 electron. A positive imbalance makes Vzz more positive, but uneven p orbitals, which aren't counted, often outweigh it.", "At Rh, Sn1 and Sn2, a coarser mesh of k-points may change the gradient by up to a quarter, or by 0.04 × 10²¹ V/m² where it is small.", "Where the asymmetry is near 1, Vzz's sign and axis say little."]}, "run_times": {"this_property": ["Our DFT code, r²SCAN single point with electric field gradients, 2 runs (7 atoms): 25 s (1,500 k-points) and 86 s (3,072 k-points) on 16 vCPUs (Intel Xeon).", "Our DFT code, r²SCAN single point (7 atoms, 768 k-points): 28 s on 16 vCPUs (Intel Xeon).", "Together these used 37 vCPU-minutes."]}}